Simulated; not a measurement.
{"formula": "NaMn(AsO4)(CO3)", "space_group": "P2_1", "property": "magnetic ground state among collinear orders", "method": {"name": "r²SCAN+U (U = 1.7 eV on Mn)", "program": "dft", "known_error": "On oxides and halides with a U in our tests, it told rightly whether a magnet has a net moment or is an antiferromagnet in 158 of 184, missed measured ordered moments by 0.3 μB on average, and gave an order to 10 of 11 that really have none. Its competing phases and elements may have used any of our builds. Put on one zero, their energies agreed within 0.13 meV per atom in nine of ten, but about one magnetic run in fifty ended in another state."}, "notes": ["The moments are spins alone, and a site's is that within a sphere whose radius is about 0.4 of its atom's shortest bond.", "A label such as O1 counts that element's sites, in the structure's order.", "In our tests on oxides, the gap in r²SCAN with a U missed measured ones by 0.5 eV on average, and was about as often too wide as too narrow."], "caution": "Some of these results are doubtful; see the notes after them.", "values": {"magnetic_order": "antiferromagnetic", "kind_of_order_is_decided_in_this_method": true, "net_moment_μB_per_formula_unit": 0.0, "site_moments_μB": {"Mn": [2.69, -2.69], "O1": [0.06, -0.06], "O7": [0.06, -0.06]}, "list_of_orders": [{"order": "the ground state's order (spins opposed in half of the Mn–Mn pairs at 4.92 Å, half at 5.21 Å, none at 5.23 Å and half at 7.36 Å)", "energy_meV_per_magnetic_atom": -4.9}, {"order": "spins opposed in half of the Mn–Mn pairs at 4.92 Å, half at 5.21 Å, all at 5.23 Å and half at 7.36 Å", "energy_meV_per_magnetic_atom": -4.8}, {"order": "spins opposed in all of the Mn–Mn pairs at 4.92 Å, all at 5.21 Å, none at 5.23 Å and all at 7.36 Å", "energy_meV_per_magnetic_atom": -4.6}, {"order": "spins opposed in all of the Mn–Mn pairs at 4.92 Å, all at 5.21 Å, none at 5.23 Å and none at 7.36 Å", "energy_meV_per_magnetic_atom": -4.6}, {"order": "parallel spins", "energy_meV_per_magnetic_atom": 0}]}, "structure": {"cell": {"a": 5.228, "b": 6.318, "c": 9.127, "beta": 88.89}, "sites": [["Na", "2a", 0.1907, 0, 0.2941], ["Mn", "2a", 0.2289, 0.2163, 0.8374], ["C", "2a", 0.3438, 0.2139, 0.5864], ["As", "2a", 0.2892, 0.722, 0.936], ["O", "2a", 0.1077, 0.2213, 0.6401], ["O", "2a", 0.1186, 0.7301, 0.093], ["O", "2a", 0.2184, 0.5172, 0.8254], ["O", "2a", 0.2201, 0.9227, 0.8227], ["O", "2a", 0.4032, 0.1989, 0.4574], ["O", "2a", 0.3952, 0.2114, 0.0231], ["O", "2a", 0.5051, 0.2217, 0.696]], "relaxed_in": "r²SCAN+U (U = 1.7 eV on Mn)", "starting_structure": "a calculated one from the Materials Project"}, "ground_state": {"method": "r²SCAN+U", "program": "dft", "energy_above_hull_meV_per_atom": 23}, "notes_on_the_results": {"notes": ["By their coarse meshes of k-points, the list's energies can be several meV off.", "The crystal's relaxation moved far from the starting structure.", "Spins are opposed in half of the Mn–Mn pairs at 4.92 Å and in half at 5.21 Å. The spins form alternating (012) layers, 3.7 Å apart.", "This is the lowest state found from 11 collinear starts. The list's distances and energies, per Mn, are from rougher runs with fewer k-points, on the structure relaxed from parallel spins. With the full k-points, and relaxed only where that promised a gain, this state lies 4.7 meV per Mn below parallel spins. Relaxing this order promised next to no gain, so its structure is the one to which the parallel start relaxed. In rougher runs, whose k-points may differ, another magnetic order lies only 1.8 meV per Mn above the one that is given, and has a gap in r²SCAN+U that is about 0.4 eV narrower. The list leaves out further states, from −3.1 up."]}}